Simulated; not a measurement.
{"formula": "Si2SeS3", "space_group": "Cm", "property": "self-trapping of a carrier as a small polaron", "of": {"carrier": "electron"}, "method": {"name": "r²SCAN+rVV10 supercell at one k-point, searched from several distortions in PBEsol, with the carrier's self-interaction avoided by taking its energy from an orbital of the distorted, neutral cell and its forces from a run with a twentieth of it, and corrected for the cell's size", "program": "VASP 6.6.1, with our DFT code for the permittivities, and pydefect 0.10.1 for the correction", "known_error": "In 34 cases in oxides and halides, of which only three were free holes, it agreed with measurement on whether a carrier traps itself."}, "notes": ["A starting distortion around a single atom was calculated for Si, and for no other element.", "Only a few of the crystal's bonds and sites were distorted, so a trap elsewhere isn't ruled out.", "The remaining notes are on the crystal's structure and ground state.", "The gap in r²SCAN+rVV10 is typically 20 to 30% too narrow, by our tests."], "values": {"trapping_energy_eV": 0.0}, "structure": {"cell": {"a": 11.173, "b": 5.597, "c": 5.618, "beta": 119.97}, "sites": [["Si", "4b", 0, 0.2472, 0], ["Se", "2a", 0.3722, 0, 0.6461], ["S", "2a", 0.1181, 0, 0.9115], ["S", "2a", 0.6164, 0, 0.3186], ["S", "2a", 0.8865, 0, 0.1012]], "relaxed_in": "r²SCAN+rVV10", "starting_structure": "a calculated one from the Open Quantum Materials Database"}, "ground_state": {"method": "r²SCAN+rVV10", "program": "our DFT code", "energy_above_hull_meV_per_atom": 13, "magnetic_order": "none"}, "notes_on_the_results": {"notes": ["The supercell has 48 atoms, and its images lie 11.2 Å apart. In that cell, at one mean-value k-point, away from Γ, VASP relaxed two starting distortions with PBEsol, and then with r²SCAN+rVV10 the lowest that stayed localised and the likeliest that didn't. In r²SCAN+rVV10, at that k-point, the undistorted cell's lowest empty orbital is 50% on Si, 32% on S and 18% on Se, counting only what lies within spheres about the atoms, which would miss much of it if it is s-like.", "No self-trapped electron was found. Held on and around one Si (one with 3 S and 1 Se neighbours), it costs 0.22 eV more than a free electron at the conduction-band bottom, and is on the verge of spreading out. So the trapping energy is given as 0. A large polaron, wider than the cell, isn't ruled out."]}, "run_times": {"this_property": ["Our DFT code, r²SCAN single point, 2 runs (6 atoms): 8 s (4×4×4 k-mesh) and 14 s (245 k-points) on 4 vCPUs (AMD EPYC).", "Our DFT code, r²SCAN single point with band energies, 3 runs (6 atoms, 4×4×4 k-mesh): from 8 s (bands at 10 k-points) to 18 s (bands at 132 k-points) on 4 vCPUs (AMD EPYC), summing to 36 s.", "Our DFT code, r²SCAN DFPT Γ-point phonons, permittivity and Born charges with their ground state (6 atoms, 4×4×4 k-mesh, further k-points of its own for the field's response): 16 s on 16 vCPUs (AMD EPYC).", "pydefect, finite-size charge corrections, 4 runs: 2 to 3 s each on 4 vCPUs, summing to 11 s."]}}